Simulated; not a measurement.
{"formula": "MoP2", "space_group": "Cmc2_1", "property": "vacancy", "of": {"defect": "Mo vacancy", "charge": 0}, "method": {"name": "r²SCAN supercell, relaxed in a fixed cell", "program": "dft", "known_error": "In 25 pure metals the vacancy's energy was 0.3 eV from the measured one on average and up to 1.1 eV off; no alloy or metallic compound was checked, and of magnetic compounds only two oxides, whose O vacancies were 0.3 and 0.9 eV too high."}, "notes": ["It is in a supercell of 60 atoms that repeats every 10.0 Å.", "In the compound the chemical potential of Mo is at most its element's, and wherever it is lower, the vacancy costs less by as much."], "caution": "The crystal's structure or ground state is in some doubt; see the notes after the results.", "values": {"formation_energy_with_its_atom_put_in_its_element_eV": 3.82, "the_same_with_no_atom_moved_eV": 4.29, "element_as": "bcc Mo (space group Im-3m)", "change_of_net_moment_muB": 0.0}, "structure": {"cell": {"a": 3.162, "b": 11.197, "c": 5.001}, "sites": [["Mo", "4a", 0, 0.0934, 0], ["P", "4a", 0, 0.2995, 0.1967], ["P", "4a", 0, 0.4311, 0.8808]], "relaxed_in": "r²SCAN", "starting_structure": "a calculated one from the Materials Project"}, "ground_state": {"method": "r²SCAN", "program": "dft", "energy_above_hull_meV_per_atom": 0, "magnetic_order": "none"}, "notes_on_the_results": {"notes": ["Relaxing moves the nearest atoms: 7 P by between 0.18 Å inwards and 0.05 Å outwards. The only distance that shortens by 0.4 Å or more, to under 3.6 Å, is P–P, from 3.16 to 2.56 Å.", "A learned potential (PET-OMat) gave DFT its first guess, and found no other low minimum by pushing the atoms around this vacancy.", "The remaining notes are on the crystal's structure and ground state.", "Learned potentials relaxed some other structures of this formula and put them higher, and DFT didn't calculate them, so one may still be lower."]}, "run_times": {"this_property": ["The learned potential PET-OMat, relaxations of a supercell with a vacancy (59 atoms, 1 defect position): 24 s on 16 vCPUs (AMD EPYC).", "r²SCAN relaxation in a fixed cell, 2 runs (3×3×3 k-mesh): 36 s (60 atoms, 5 steps) and 41 s (59 atoms, 6 steps) on 16 vCPUs (AMD EPYC).", "r²SCAN single point, 4 runs (59 atoms): from 23 s (3×3×3 k-mesh) to 1.9 min (180 k-points) on 16 vCPUs (AMD EPYC), summing to 3.9 min.", "r²SCAN single point, 2 runs (6 atoms): 6 s (270 k-points) and 17 s (1,800 k-points) on 4 vCPUs (AMD EPYC).", "Together these used 91 vCPU-minutes.", "Its runs, timed or not, include those on the perfect crystal, but not any shared ones behind its element's energy."]}}